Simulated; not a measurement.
{"formula": "La2CoInO6", "space_group": "P2_1/c", "property": "lattice thermal conductivity", "of": {"temperature_K": 300}, "method": {"name": "the phonons' Boltzmann equation with three-phonon, four-phonon and isotope scattering, and wave-like tunnelling between branches, on forces from r²SCAN+U", "program": "The DFT code, phono3py 4.13 and FourPhonon 1.3, with our own scripts for the force constants", "known_error": "In our test of r²SCAN near 300 K on 44 crystals that are bonded in three dimensions, it lay typically 13% above single crystals' measured values and 50% above polycrystals', and one in ten was off by a factor of 2."}, "notes": ["The crystal is taken as perfectly ordered, and any mixing of its elements on one kind of site, as in a solid solution, would usually lower the conductivity, and greatly if their masses differ widely.", "The conductivity is a mean over directions, for the perfect lattice as it is at 0 K, whether or not that survives to this temperature.", "The force constants were fitted to the forces in 70 randomly displaced supercells, with Born charges found by perturbation theory with r²SCAN+U.", "The strongest bonds set the cubic forces' share, which says little of a loosely held atom.", "The carriers' medians are weighted by the heat that each mode carries, and that of the free path needn't be the product of the other two. These medians follow whichever modes still carry the heat, so more scattering can raise them.", "Branches are counted from the lowest at each wavevector.", "The phonons' mesh has 315 wavevectors, and a listed mode's share of the heat is that of all its equivalent wavevectors together. The modes nearest Γ also stand for the longer waves that the mesh misses, so their shares, and those of the lowest frequencies, depend on the mesh.", "Tunnelling between branches is in the conductivity, and is left out of the shares of the heat and of the medians.", "Wavevectors q are in the reciprocal axes of the conventional cell.", "The remaining notes are on the crystal's structure and ground state.", "In a compound of low-spin Fe, Co or Ni without moments, the gap in r²SCAN+U can be too wide as well as too narrow."], "structure": {"cell": {"a": 5.593, "b": 5.638, "c": 9.658, "beta": 124.84}, "sites": [["La", "4e", 0.2393, 0.0384, 0.7491], ["Co", "2a", 0, 0, 0], ["In", "2d", 0.5, 0, 0.5], ["O", "4e", 0.1507, 0.224, 0.4527], ["O", "4e", 0.2298, 0.7007, 0.4551], ["O", "4e", 0.3217, 0.0206, 0.2365]], "relaxed_in": "r²SCAN+U (U = 2.3 eV on Co)", "starting_structure": "a calculated one from the Alexandria database"}, "values": {"conductivity_W_per_m_K": 4.3, "conductivity_by_axis_W_per_m_K": {"a": 4.5, "b": 3.9, "c": 4.6}, "isotopically_pure_conductivity_W_per_m_K": 4.3, "conductivity_in_100_nm_grains_W_per_m_K": 2.9, "conductivity_by_axis_within_one_100_nm_grain_W_per_m_K": {"a": 3.0, "b": 2.7, "c": 3.0}, "frequency_below_which_heat_is_carried_in_100_nm_grains_cm-1": {"50%": 68, "90%": 238}, "percent_of_heat_by_the_lowest_three_branches_in_100_nm_grains": 61, "lattice_thermal_diffusivity_mm2_per_s": 1.6, "isochoric_heat_capacity_MJ_per_m3_K": 2.67, "heat_carriers": {"median_free_path_nm": 50, "median_speed_km_per_s": 2.9, "median_lifetime_ps": 12, "percent_of_heat_capacity_that_carries_half_the_heat": 0.42}, "frequency_below_which_heat_is_carried_cm-1": {"50%": 52, "90%": 183}, "percent_of_heat_by_frequency_cm-1": {"0 to 50": 45, "50 to 100": 35, "100 to 150": 6, "150 to 200": 5, "200 to 250": 3, "250 to 300": 1, "over 300": 5}, "percent_of_heat_by_branch": {"1": 23, "2": 26, "3": 25, "4": 2, "5": 4, "6": 2, "7 to 60": 19}, "modes_that_carry_the_most_heat": [{"branch": 3, "at": "q = (1/9, 0, −1/5)", "equivalent_wavevectors": 2, "frequency_cm-1": 48, "speed_km_per_s": 6.0, "lifetime_ps": 31, "percent_of_heat": 4.9}, {"branch": 3, "at": "q = (1/9, 0, 0)", "equivalent_wavevectors": 2, "frequency_cm-1": 48, "speed_km_per_s": 5.7, "lifetime_ps": 29, "percent_of_heat": 4.3}, {"branch": 3, "at": "q = (0, 0, 1/5)", "equivalent_wavevectors": 2, "frequency_cm-1": 53, "speed_km_per_s": 6.0, "lifetime_ps": 23, "percent_of_heat": 4.0}, {"branch": 2, "at": "q = (0, 1/7, 0)", "equivalent_wavevectors": 2, "frequency_cm-1": 30, "speed_km_per_s": 3.5, "lifetime_ps": 42, "percent_of_heat": 2.8}, {"branch": 3, "at": "q = (1/9, 1/7, −1/5)", "equivalent_wavevectors": 4, "frequency_cm-1": 67, "speed_km_per_s": 5.2, "lifetime_ps": 12, "percent_of_heat": 2.8}, {"branch": 3, "at": "q = (0, 1/7, 0)", "equivalent_wavevectors": 2, "frequency_cm-1": 46, "speed_km_per_s": 4.9, "lifetime_ps": 21, "percent_of_heat": 2.7}, {"branch": 1, "at": "q = (1/9, 0, −1/5)", "equivalent_wavevectors": 2, "frequency_cm-1": 24, "speed_km_per_s": 3.1, "lifetime_ps": 53, "percent_of_heat": 2.3}, {"branch": 3, "at": "q = (0, 1/7, 1/5)", "equivalent_wavevectors": 4, "frequency_cm-1": 69, "speed_km_per_s": 4.7, "lifetime_ps": 12, "percent_of_heat": 2.2}], "heat_capacity_weighted_anharmonic_linewidth_percent_of_frequency": 2.5, "cubic_forces_at_classical_thermal_displacements_percent_of_harmonic": 15, "four_phonon_percent_of_heat_carrying_phonons_scattering": 6, "tunnelling_percent_of_conductivity": 10}, "ground_state": {"method": "r²SCAN+U", "program": "dft", "energy_above_hull_meV_per_atom": 28, "magnetic_order": "none"}, "notes_on_the_results": {"notes": ["The conductivity would be 6% higher without four-phonon scattering, and unchanged in the relaxation-time approximation.", "Our own correction for the longest sound waves, which phono3py's mesh samples poorly, gives 18% of the conductivity.", "The grains' walls are taken to scatter every phonon. The conductivity in grains includes 0.42 W/(m K) of tunnelling, which was calculated again with the walls' scattering added to the modes' widths. The values by axis within one grain include tunnelling.", "Tunnelling isn't calculated again for the mean values without four-phonon scattering and with one isotope of each element, but is held at 0.41 W/(m K).", "By the fitted force constants, the lowest optical mode at Γ is 85 cm⁻¹, with 87% of its kinetic energy on La; and the lowest mode of the waves that double the cell, at q = (0, 0, 1/2), is 61 cm⁻¹, moving the atoms mostly along a, with 59% of its kinetic energy on La, 20% on In and 15% on O. A mode can be low because its atoms are heavy, so these shares needn't show which atom is held most loosely.", "A separate calculation of its harmonic spectrum, by frozen waves, found no imaginary mode at its own wavevectors."]}, "run_times": {"this_property": ["Drawing of randomly displaced supercells: 2 s on 4 vCPUs (Intel Xeon).", "r²SCAN+U single point, 74 runs: from 6 s (60 atoms, 6 k-points) to 63 s (100 atoms, 6 k-points) on 16 vCPUs, summing to 21 min.", "r²SCAN+U DFPT permittivity and Born charges with their ground state (20 atoms, 75 k-points, further k-points of its own for the field's response): 93 s on 16 vCPUs (Intel Xeon).", "phono3py and FourPhonon, phonon Boltzmann transport with three-phonon scattering and randomly sampled four-phonon processes, after a fit of force constants to given forces (20 atoms, 315 three-phonon q-points): 6.9 min on 16 vCPUs (AMD EPYC).", "Together these used 7.8 vCPU-hours."]}}